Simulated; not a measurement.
{"formula": "Cu4AlS4", "space_group": "I-42m", "property": "relaxed structure and formation energy", "method": {"name": "r²SCAN", "program": "dft", "known_error": "On compounds other than oxides and halides in our tests, it missed measured formation enthalpies by 0.06 eV per atom and volumes by 1.6% on average. Its competing phases and elements may have used any of our builds. Put on one zero, their energies agreed within 0.13 meV per atom in nine of ten, but about one magnetic run in fifty ended in another state."}, "notes": ["A learned potential took the relaxation's first steps, and DFT finished it. No distortion of lower symmetry was looked for, except any that an order of spins or orbitals brings, so the crystal may be unstable against one.", "The hull is built from a list of measured and predicted phases of these elements, in the same method. Most of those were relaxed by a learned potential and then loosely by DFT, which in a few left the potential's cell as it was.", "In our tests the cohesive energies of 22 transition metals missed by 0.4 eV per atom on average, and a compound carries its elements' errors in proportion.", "The states at the Fermi level are averaged over about 0.1 eV.", "A label such as Cu1 counts that element's sites, in the structure's order.", "The formation energy is relative to fcc Cu, fcc Al and orthorhombic S₈.", "Our list of phases has no other structure of this formula, so none was compared."], "structure": {"cell": {"a": 5.358, "c": 10.637}, "sites": [["Cu", "4c", 0, 0.5, 0], ["Cu", "4e", 0, 0, 0.2521], ["Al", "2a", 0, 0, 0], ["S", "8i", 0.2473, 0.2473, 0.1255]], "relaxed_in": "r²SCAN", "before_relaxation": {"source": "a calculated one from the Alexandria database", "space_group": "I-42m", "cell": {"a": 5.394, "c": 10.756}, "sites": [["Cu", "4c", 0, 0.5, 0], ["Cu", "4e", 0, 0, 0.2501], ["Al", "2a", 0, 0, 0], ["S", "8i", 0.2479, 0.2479, 0.1254]]}}, "values": {"formation_energy_eV_per_atom": -0.469, "energy_above_hull_meV_per_atom": 111, "cohesive_energy_eV_per_atom": 3.91, "band_gap_eV": 0.0, "states_at_fermi_level_per_eV_per_atom": 0.39, "unenhanced_sommerfeld_coefficient_mJ_per_K2_per_mol_of_atoms": 0.93, "density_g_per_cm3": 4.45, "volume_Å3_per_atom": 16.97, "magnetic_order": "none", "dimensions_of_bonding": 3, "is_polar": false, "nearest_neighbours_Å": {"Al–S": 2.3, "Cu–S": 2.31}, "neighbours": {"Cu1": "4 S at 2.32 Å and 2 Al at 2.68 Å [CuS₄ tetrahedron]", "Cu2": "4 S (2 at 2.31 and 2 at 2.32 Å) and 1 Al at 2.68 Å [CuS₄ tetrahedron]", "Al": "4 S at 2.30 Å and 6 Cu at 2.68 Å [AlS₄ tetrahedron]", "S": "1 Al at 2.30 Å and 4 Cu (1 at 2.31 and 3 at 2.32 Å)"}, "shortest_distances_of_other_pairs_Å": {"Cu–Cu": 3.76}, "lowest_mixture_of_other_formulas": [{"formula": "Cu3S2", "space_group": "P-42_1m", "share_of_atoms": 0.556, "formation_energy_eV_per_atom": -0.267, "structure_is_by_analogy": true}, {"formula": "CuAlS2", "space_group": "I-42d", "share_of_atoms": 0.444, "formation_energy_eV_per_atom": -0.971, "structure_is_from": "the Materials Project"}], "energy_above_that_mixture_meV_per_atom": 111}, "notes_on_the_results": {"notes": ["Through its 4 S, Cu1 shares edges with 2 Al, and corners with 12 Cu (Cu–S–Cu 108 to 110°). Through its 4 S, Cu2 shares an edge with 1 Al, and corners with 12 Cu (Cu–S–Cu 108 to 110°) and 2 Al. Through its 4 S, Al shares edges with 6 Cu, and corners with 4 Cu.", "No lower state came from starting with parallel spins."]}, "run_times": {"relaxation_and_ground_state": ["The learned potential PET-MAD, first guess at the structure, which DFT may not use (9 atoms): 10 s on 4 vCPUs (AMD EPYC).", "r²SCAN single point, 5 runs (9 atoms): from 5 s (200 k-points, light settings) to 19 s (600 k-points) on 4 vCPUs, summing to 52 s.", "r²SCAN relaxation (9 atoms, 245 k-points, 5 steps): 13 s on 4 vCPUs (AMD EPYC).", "r²SCAN single point with band energies (9 atoms, 288 k-points, bands at 153 k-points): 9 s on 16 vCPUs (AMD EPYC).", "Together these used 7.4 vCPU-minutes."]}}